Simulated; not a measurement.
{"formula": "KB3O5", "space_group": "P2_1/c", "property": "relaxed structure and ground state", "method": {"name": "r²SCAN+D3", "program": "dft", "in_general": "The crystal is relaxed with density functional theory in a plane-wave PAW code, using r²SCAN+D3, with spin. That is r²SCAN, a meta-GGA functional, with the D3(BJ) correction for dispersion forces. DFT starts from a learned potential's guess (PET-MAD or PET-OMat) where that lies near the starting structure, and from the starting structure too where the guess goes far. A few collinear magnetic orders are tried wherever a moment survives, and the relaxation keeps the starting symmetry unless such an order lowers it. All this is at 0 K, for perfectly ordered crystals, without zero-point energy, spin–orbit coupling or a Hubbard U. D3 adds an attraction between pairs of atoms, whose strength goes by their elements and their numbers of neighbours. It is used with Becke–Johnson damping and without its three-body term. D4 has one, but its pair terms differ too, since they depend on charges and have other fitted numbers. In the binding between layers, chains or molecules, that difference outweighed the triples in about half of 38 crystals that we compared. For some elements the pairs' strength can change abruptly with the number of neighbours, which put steps of up to 75 meV per atom in the energies of their measured crystals as we scaled the cells. Such steps turned up with Cr, Mn, Fe, Co, Ni, Ge, Mo, Tc, Ru, Pd, In, Sn, W, Re, Tl and Pb, though seldom with some of them."}, "structure": {"cell": {"a": 9.216, "b": 6.624, "c": 21.027, "beta": 94.64}, "sites": [["K", "4e", 0.0671, 0.0599, 0.2645], ["K", "4e", 0.2293, 0.6962, 0.5378], ["K", "4e", 0.3997, 0.6902, 0.3818], ["B", "4e", 0.0174, 0.2025, 0.1121], ["B", "4e", 0.1045, 0.1417, 0.9011], ["B", "4e", 0.1485, 0.0037, 0.4222], ["B", "4e", 0.2029, 0.0728, 0.6678], ["B", "4e", 0.2609, 0.2401, 0.5721], ["B", "4e", 0.3342, 0.2479, 0.9645], ["B", "4e", 0.3529, 0.709, 0.2165], ["B", "4e", 0.4135, 0.0248, 0.2789], ["B", "4e", 0.4868, 0.2212, 0.3722], ["O", "4e", 0.0164, 0.0045, 0.8692], ["O", "4e", 0.0597, 0.1562, 0.395], ["O", "4e", 0.0816, 0.1913, 0.6692], ["O", "4e", 0.1148, 0.6943, 0.9138], ["O", "4e", 0.122, 0.1921, 0.0628], ["O", "4e", 0.2213, 0.9182, 0.7094], ["O", "4e", 0.2305, 0.0953, 0.9353], ["O", "4e", 0.2731, 0.0467, 0.4583], ["O", "4e", 0.3037, 0.1169, 0.6239], ["O", "4e", 0.3191, 0.877, 0.2578], ["O", "4e", 0.3648, 0.208, 0.0326], ["O", "4e", 0.3804, 0.1093, 0.337], ["O", "4e", 0.3914, 0.7177, 0.6544], ["O", "4e", 0.4694, 0.2268, 0.9334], ["O", "4e", 0.4697, 0.5867, 0.2502]], "relaxed_in": "r²SCAN+D3", "starting_structure": "one from the Crystallography Open Database (Filatov et al., 2004), in which we moved two misplaced O atoms to complete its borate groups", "before_relaxation": {"space_group": "P2_1/c", "cell": {"a": 9.319, "b": 6.648, "c": 21.094, "beta": 94.38}, "sites": [["K", "4e", 0.0681, 0.0364, 0.2601], ["K", "4e", 0.2305, 0.6987, 0.5378], ["K", "4e", 0.4034, 0.6857, 0.3836], ["B", "4e", 0.0176, 0.2026, 0.112], ["B", "4e", 0.106, 0.1423, 0.9003], ["B", "4e", 0.1471, 0.0038, 0.4208], ["B", "4e", 0.2006, 0.0729, 0.6672], ["B", "4e", 0.255, 0.2394, 0.5708], ["B", "4e", 0.3315, 0.2496, 0.9634], ["B", "4e", 0.3526, 0.7031, 0.2159], ["B", "4e", 0.4161, 0.0157, 0.279], ["B", "4e", 0.4854, 0.2147, 0.3722], ["O", "4e", 0.0178, 0.0047, 0.8698], ["O", "4e", 0.0616, 0.157, 0.3927], ["O", "4e", 0.0824, 0.194, 0.6693], ["O", "4e", 0.1127, 0.6931, 0.9129], ["O", "4e", 0.1206, 0.1919, 0.0627], ["O", "4e", 0.2214, 0.916, 0.7075], ["O", "4e", 0.2298, 0.0962, 0.9343], ["O", "4e", 0.2695, 0.0461, 0.4576], ["O", "4e", 0.2992, 0.1155, 0.6224], ["O", "4e", 0.3292, 0.8743, 0.2507], ["O", "4e", 0.36, 0.2093, 0.0316], ["O", "4e", 0.3835, 0.098, 0.3376], ["O", "4e", 0.3934, 0.7232, 0.6542], ["O", "4e", 0.4656, 0.2299, 0.9328], ["O", "4e", 0.4668, 0.5771, 0.2489]]}}, "values": {"volume_Å3_per_atom": 11.85, "density_g_per_cm3": 2.36, "formation_energy_eV_per_atom": -2.601, "band_gap_eV": 5.95, "least_direct_gap_eV": 5.95, "magnetic_order": "none"}, "notes_on_the_results": {"notes": ["Relaxed KB₃O₅: space group P2_1/c, 108 atoms in the primitive cell, 11.85 Å³ per atom, 2.36 g/cm³", "Neighbours: K1 has 7 O at 2.61 to 3.17 Å [1 more O at 3.56 Å]. K2 and K3 have 10 O at 2.71 to 3.44 Å [1 more O at 3.72 to 3.75 Å]. B1, B6 and B7 have 4 O at 1.46 to 1.49 Å. B2, B3, B4, B5, B8 and B9 have 3 O at 1.34 to 1.40 Å. O1, O2 and O13 have 2 B at 1.36 to 1.47 Å (120 to 129° apart) and 2 K (1 at 2.77 to 2.89 and 1 at 3.26 to 3.44 Å). O3, O4, O7 and O10 have 2 B at 1.35 to 1.49 Å (122 to 132° apart) and 2 K at 2.61 to 2.93 Å. O5, O6 and O15 have 2 B at 1.34 to 1.48 Å (122 to 124° apart) and 1 K at 2.76 to 2.97 Å. O8, O9, O12 and O14 have 2 B at 1.35 to 1.47 Å (119 to 125° apart) and 2 K at 2.80 to 3.36 Å. O11 has 2 B at 1.36 and 1.46 Å (118° apart) and 2 K at 2.71 and 2.96 Å. The shortest K–B distance is 3.09 Å and K–K 3.57 Å.", "DFT ends in this structure both from the starting structure and from a learned potential's guess.", "Formation energy: −2.601 eV per atom, from bcc K (space group Im-3m), α-rhombohedral B (space group R-3m) and O₂ molecules.", "Magnetism: no moments survive from a start with parallel spins.", "Band gap (r²SCAN+D3): 5.95 eV, direct, at Γ."]}, "run_times": {"this_calculation": ["The learned potential PET-MAD, first guess at the structure, which DFT may not use (108 atoms): 45 s on 4 vCPUs (AMD EPYC).", "r²SCAN+D3 single point, 3 runs (108 atoms): from 40 s to 48 s (both of those: 8 k-points, spin-polarised) on 16 vCPUs (AMD EPYC), summing to 2.2 min.", "r²SCAN+D3 relaxation, 2 runs (108 atoms): 21 s (9 k-points, 5 steps) and 27 s (8 k-points, 6 steps) on 16 vCPUs (AMD EPYC).", "r²SCAN+D3 single point with band energies, 2 runs (108 atoms, 8 k-points): 18 s (bands at 5 k-points) and 90 s (bands at 54 k-points) on 16 vCPUs (AMD EPYC).", "s-dftd3, D3 dispersion energies at several volumes (108 atoms): 2 s on 4 vCPUs (AMD EPYC).", "Together these used 81 vCPU-minutes."]}}